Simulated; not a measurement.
{"formula": "Tl2CoCr2Se6", "space_group": "C2/m", "property": "magnetic ground state among collinear orders", "method": {"name": "r²SCAN", "program": "dft", "known_error": "On metals of V to Ni other than oxides and halides in our tests, it told rightly whether a magnet has a net moment or is an antiferromagnet in 82 of 96, made strong magnets' net moments 14% too large on average, and gave moments to 13 of 22 that have no magnetic order. Its competing phases and elements may have used any of our builds. Put on one zero, their energies agreed within 0.13 meV per atom in nine of ten, but about one magnetic run in fifty ended in another state."}, "notes": ["The moments are spins alone, and a site's is that within a sphere whose radius is about 0.4 of its atom's shortest bond.", "A label such as Se1 counts that element's sites, in the structure's order.", "The values with spin–orbit coupling rest on a further run, with no atom moved and the spins started along c. All the others leave it out.", "The polarisation is averaged over about 0.1 eV.", "Moments that are too large can reverse the polarisation's sign, as they do in iron.", "In our tests r²SCAN made most magnetic metals' net moments too large, a few by over half. A weak moment can be several times too large, and even a large one may not be real.", "Without a U, r²SCAN can turn an insulating sulfide or selenide with moments into a metal, as r²SCAN did GaV₄S₈ in our tests, though most such metals had no gap in HSE06 either."], "caution": "Some of these results are doubtful; see the notes after them.", "values": {"magnetic_order": "ferromagnetic", "kind_of_order_is_decided_in_this_method": true, "net_moment_μB_per_formula_unit": 5.33, "magnetisation_T": 0.24, "site_moments_μB": {"Co": 0.09, "Cr": 2.86, "Se1": -0.11, "Se2": -0.12}, "spin_polarisation_at_fermi_level_percent": 60, "with_spin_orbit": {"sizes_of_spin_moments_μB": {"Cr": 2.86}, "net_spin_moment_μB_per_formula_unit": 5.42}, "without_it_on_the_same_k_points": {"sizes_of_spin_moments_μB": {"Cr": 2.86}, "net_spin_moment_μB_per_formula_unit": 5.27}, "list_of_orders": [{"order": "parallel spins", "energy_meV_per_magnetic_atom": 0}, {"order": "spins opposed in none of the Cr–Cr pairs at 3.62 Å, none at 3.76 Å and all at 7.70 Å", "energy_meV_per_magnetic_atom": 17.3}, {"order": "spins opposed in none of the Cr–Cr pairs at 3.62 Å, all at 3.76 Å and none at 7.70 Å", "energy_meV_per_magnetic_atom": 26}, {"order": "spins opposed in 3/4 of the Cr–Cr pairs at 3.62 Å, half at 3.76 Å and 3/4 at 7.70 Å", "energy_meV_per_magnetic_atom": 43}, {"order": "spins opposed in all of the Cr–Cr pairs at 3.62 Å, none at 3.76 Å and none at 7.70 Å", "energy_meV_per_magnetic_atom": 51}]}, "structure": {"cell": {"a": 6.345, "b": 11.007, "c": 7.8, "beta": 107.15}, "sites": [["Tl", "4g", 0, 0.1693, 0], ["Co", "2c", 0, 0, 0.5], ["Cr", "4h", 0, 0.3291, 0.5], ["Se", "4i", 0.2572, 0, 0.3249], ["Se", "8j", 0.2259, 0.1593, 0.6791]], "relaxed_in": "r²SCAN", "starting_structure": "a calculated one from the Alexandria database"}, "ground_state": {"method": "r²SCAN", "program": "dft", "energy_above_hull_meV_per_atom": 41}, "notes_on_the_results": {"notes": ["By their coarse meshes of k-points, the list's energies can be several meV off.", "This is the lowest state found from 19 collinear starts. The list's distances and energies, per Cr, are from rougher runs with fewer k-points, on the structure relaxed from parallel spins. With the two compared states relaxed and with the full k-points, the best other state lies 16.6 meV per Cr higher. The list leaves out further states, from +51 up."]}}